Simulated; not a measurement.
{"formula": "Li2SiO3", "space_group": "Cmc2_1", "property": "an insulator's gap by self-consistent GW, the same whatever the starting functional", "method": {"name": "QSGW, starting from the crystal as relaxed in r²SCAN", "program": "VASP 6.6.1; our DFT code", "as_run": ["QSGW, by VASP on top of our DFT code's G₀W₀, on the structure that r²SCAN relaxed in our DFT code, without spin–orbit coupling or phonons. Starting from HSE06, the levels and orbitals are iterated in both G and the screening."], "by_quantity": ["band gap, least direct gap: QSGW"], "in_general": "Quasiparticle self-consistent GW iterates the levels and orbitals until they reproduce themselves, so it doesn't depend on the starting functional. Its screening lacks the attraction between electrons and holes and is too weak, so its gaps were 0.55 eV wider than measured ones on average over 154 crystals (Großmann and colleagues, 2025). Spin–orbit coupling and phonons, which both narrow gaps, are left out. Our DFT code calculates the first step and VASP the further cycles. Our own scripts extrapolate the first step in plane waves and k-points, add the cycles' change, corrected for their coarse mesh, and interpolate onto denser bands."}, "notes": ["QSGW, by VASP on top of our DFT code's G₀W₀, on the structure that r²SCAN relaxed in our DFT code, without spin–orbit coupling or phonons. Starting from HSE06, the levels and orbitals are iterated in both G and the screening."], "structure": {"cell": {"a": 9.354, "b": 5.364, "c": 4.665}, "sites": [["Li", "8b", 0.1741, 0.1562, 0], ["Si", "4a", 0, 0.3282, 0.4959], ["O", "4a", 0, 0.3844, 0.8503], ["O", "8b", 0.1452, 0.1902, 0.4127]], "relaxed_in": "r²SCAN", "starting_structure": "a measured one from the Crystallography Open Database"}, "values": {"band_gap_by_QSGW_in_eV": 10.65, "least_direct_gap_by_QSGW_in_eV": 11.01}, "notes_on_the_results": {"notes": ["Band gap by QSGW: 10.65 eV, indirect, from the zone-boundary point k = (0, 0, 0.5) to Γ. The least direct gap is 11.01 eV, at Γ. Here k is in the reciprocal axes of the conventional cell.", "Between the two edge states HSE06 gives a gap of 7.17 eV, one step of GW from it gives 9.44 and QSGW gives 10.65."], "on_the_method": {"caveats": ["The numerical error is about ±0.14 eV, its largest part from the first step's extrapolations."], "uncertainty_of_the_calculation": {"band gap": "0.14 eV"}}}, "run_times": {"this_calculation": ["Our DFT code, G₀W₀@HSE06 quasiparticle energies with their ground state, 2 runs (12 atoms, 294 bands, 100 eV screening cutoff): 3.0 min (32 k-points) and 7.3 min (64 k-points) on 4 vCPUs (AMD EPYC).", "Our DFT code, G₀W₀@r²SCAN quasiparticle energies with their ground state, 4 runs (12 atoms, 2×2×2 k-mesh): from 22 s (294 bands, 100 eV screening cutoff) to 4.9 min (1,142 bands, 260 eV screening cutoff) on 4 vCPUs (AMD EPYC), summing to 7.7 min.", "Our DFT code, r²SCAN single point with band energies (12 atoms, 96 k-points, bands at 14 k-points): 7 s on 4 vCPUs (AMD EPYC)."]}}